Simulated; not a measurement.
{"formula": "Mg6SeS5", "space_group": "C2/m", "property": "Seebeck coefficient against doping and temperature", "of": {"carriers": "holes"}, "method": {"name": "Boltzmann equation at a constant relaxation time, on r²SCAN's bands with spin–orbit coupling", "program": "The DFT code and BoltzTraP2 26.3.1"}, "notes": ["BoltzTraP2 interpolated the bands from 517 k-points that symmetry leaves distinct, and misses further points near the edges by about 1 meV.", "Each mass is that of one parabolic band with as many holes and the same conductivity or Seebeck coefficient.", "The values without an axis are for grains of all orientations side by side. In so low a symmetry the axes are the conductivity's principal ones, which are found anew at each doping and temperature.", "While one sign of carrier conducts, the coefficient depends on how the relaxation time changes with energy, and not on its length. The second set of values has scattering in proportion to the density of states, which in doped crystals missed measurements by more, nearly always falling short, and sometimes had the wrong sign.", "Doping only moves the Fermi level in the static crystal's bands, which is crude at 10²¹ per cm³. Phonon drag and polarons are left out, and whether the crystal can be so doped or so heated isn't calculated.", "The remaining notes are on the crystal's structure and ground state.", "The gap in r²SCAN is typically 20 to 30% too narrow, by our tests."], "caution": "Some of these results are doubtful; see the notes after them.", "structure": {"cell": {"a": 6.43, "b": 11.138, "c": 6.428, "beta": 109.47}, "sites": [["Mg", "4i", 0.2568, 0, 0.7463], ["Mg", "8j", 0.245, 0.3293, 0.7475], ["Se", "2a", 0, 0, 0], ["S", "2d", 0, 0.5, 0.5], ["S", "4g", 0, 0.3336, 0], ["S", "4h", 0, 0.1667, 0.5]], "relaxed_in": "r²SCAN", "starting_structure": "a calculated one from the Alexandria database"}, "values": {"net_doping_per_cm3": [1e+18, 1e+19, 1e+20, 1e+21], "seebeck_coefficient_microvolt_per_K": {"300 K": [598, 402, 221, 91], "600 K": [717, 519, 325, 151], "900 K": [772, 574, 377, 189]}, "seebeck_coefficient_with_scattering_by_density_of_states_microvolt_per_K": {"300 K": [490, 297, 135, 50], "600 K": [625, 428, 240, 98], "900 K": [698, 500, 306, 137]}, "seebeck_coefficient_by_axis_microvolt_per_K": {"best conducting": {"300 K": [585, 390, 214, 90], "600 K": [711, 513, 320, 147], "900 K": [766, 568, 371, 184]}, "second": {"300 K": [611, 414, 228, 93], "600 K": [723, 525, 330, 155], "900 K": [777, 579, 382, 192]}, "third": {"300 K": [605, 409, 224, 91], "600 K": [720, 522, 328, 153], "900 K": [775, 577, 380, 192]}}, "conductivity_over_relaxation_time_1e18_per_ohm_m_s": {"300 K": [0.023, 0.23, 2.3, 21], "600 K": [0.021, 0.21, 2.1, 20], "900 K": [0.02, 0.2, 2.0, 19]}, "conductivity_over_relaxation_time_by_axis_1e18_per_ohm_m_s": {"best conducting": {"300 K": [0.031, 0.31, 2.9, 26], "600 K": [0.027, 0.27, 2.6, 24], "900 K": [0.024, 0.24, 2.4, 23]}, "second": {"300 K": [0.02, 0.2, 2.0, 20], "600 K": [0.02, 0.2, 1.9, 19], "900 K": [0.019, 0.19, 1.9, 18]}, "third": {"300 K": [0.019, 0.19, 1.9, 18], "600 K": [0.018, 0.18, 1.8, 17], "900 K": [0.017, 0.17, 1.7, 17]}}, "fermi_level_below_the_valence_band_top_eV": {"300 K": [-0.1, -0.04, 0.03, 0.14], "600 K": [-0.28, -0.16, -0.04, 0.12], "900 K": [-0.48, -0.3, -0.12, 0.09]}, "conductivity_mass_in_electron_masses": {"300 K": [1.2, 1.2, 1.2, 1.3], "600 K": [1.3, 1.3, 1.3, 1.4], "900 K": [1.4, 1.4, 1.4, 1.5]}, "seebeck_mass_in_electron_masses": {"300 K": [2.2, 2.3, 2.5, 3.2], "600 K": [2.8, 2.8, 2.9, 3.1], "900 K": [2.9, 2.9, 2.9, 2.9]}, "highest_power_factor_over_relaxation_time_1e10_W_per_m_K2_s": {"300 K": 17, "600 K": 46, "900 K": 68}, "doping_at_that_power_factor_per_cm3": {"300 K": 9e+20, "600 K": 1e+21, "900 K": 1e+21}, "seebeck_coefficient_at_that_power_factor_microvolt_per_K": {"300 K": 94, "600 K": 151, "900 K": 189}, "with_a_coefficient_of_at_least_100_microvolt_per_K": {"highest_power_factor_over_relaxation_time_1e10_W_per_m_K2_s": {"300 K": 17}, "doping_at_that_power_factor_per_cm3": {"300 K": 8e+20}, "seebeck_coefficient_at_that_power_factor_microvolt_per_K": {"300 K": 101}}, "gap_of_these_bands_eV": 3.17}, "ground_state": {"method": "r²SCAN", "program": "dft", "energy_above_hull_meV_per_atom": 9, "magnetic_order": "none"}, "notes_on_the_results": {"notes": ["The bands have a gap of 3.17 eV, against a gap of 3.23 eV without spin–orbit coupling.", "Within 0.3 eV of their top, the valence bands have maxima at Γ (one valley), at Γ (one valley, 0.02 eV lower) and at Γ (one valley, 0.18 eV lower).", "The highest power factor is sought among the dopings of 10¹⁷ to 10²¹ per cm³ that give the coefficient the carriers' own sign, and leave the Fermi level within 0.5 eV of the gap. At 600 and 900 K it is still rising at one of those limits. At 300 K its coefficient is under 100 μV/K in size, so the carriers' own conduction of heat would leave a poor thermoelectric."], "on_the_method": {"known_error": "In our only tests with gaps over 1 eV in r²SCAN, on three oxides and TiCoSb, whose gaps reach 2.2 eV, it fell short of all 14 measured coefficients, typically by a third."}}, "run_times": {"this_property": ["r²SCAN+SOC single point with band energies, 3 runs (12 atoms, 36 k-points): from 17 s (bands at 63 k-points) to 40 s (bands at 262 k-points) on 16 vCPUs (AMD EPYC), summing to 90 s.", "BoltzTraP2, band interpolation and Boltzmann transport (12 atoms, 9 bands, 517 irreducible k-points): 8 s on 4 vCPUs (AMD EPYC).", "BoltzTraP2, band interpolation and search for valleys (12 atoms, 9 bands, 517 irreducible k-points): 5 s on 4 vCPUs (AMD EPYC).", "Together these used 25 vCPU-minutes."]}}